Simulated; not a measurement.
{"formula": "V2Ir3Pt", "space_group": "Cmmm", "property": "relaxed structure and formation energy", "method": {"name": "r²SCAN", "program": "dft", "known_error": "On magnetic metals in our tests, it missed measured formation enthalpies by 0.08 eV per atom and volumes by 2% on average. Its competing phases and elements may have used any of our builds. Put on one zero, their energies agreed within 0.13 meV per atom in nine of ten, but about one magnetic run in fifty ended in another state."}, "notes": ["A learned potential took the relaxation's first steps, and DFT finished it. No distortion of lower symmetry was looked for, except any that an order of spins or orbitals brings, so the crystal may be unstable against one.", "The values with spin–orbit coupling rest on a further run, with no atom moved and the spins started along c. All the others leave it out.", "The hull is built from a list of measured and predicted phases of these elements, in the same method. Most of those were relaxed by a learned potential and then loosely by DFT, which in a few left the potential's cell as it was.", "In our tests the cohesive energies of 22 transition metals missed by 0.4 eV per atom on average, and a compound carries its elements' errors in proportion.", "The states at the Fermi level are averaged over about 0.1 eV.", "A label such as Ir1 counts that element's sites, in the structure's order.", "The formation energy is relative to bcc V, fcc Ir and fcc Pt.", "Our list of phases has no other structure of this formula, so none was compared.", "r²SCAN can give a metal moments that are too large, or that the real one lacks, and can choose the wrong order."], "values": {"formation_energy_eV_per_atom": -0.521, "energy_above_hull_meV_per_atom": 75, "cohesive_energy_eV_per_atom": 6.59, "band_gap_eV": 0.0, "states_at_fermi_level_per_eV_per_atom": 0.63, "unenhanced_sommerfeld_coefficient_mJ_per_K2_per_mol_of_atoms": 1.48, "density_g_per_cm3": 17.29, "volume_Å3_per_atom": 13.99, "magnetic_order": "ferromagnetic", "kind_of_order_is_decided_in_this_method": true, "net_moment_μB_per_formula_unit": 1.46, "formation_energy_with_spin_orbit_eV_per_atom": -0.519, "band_gap_with_spin_orbit_eV": 0.0, "states_at_fermi_level_with_spin_orbit_per_eV_per_atom": 0.64, "dimensions_of_bonding": 3, "is_polar": false, "nearest_neighbours_Å": {"V–Ir": 2.68, "Ir–Pt": 2.69}, "neighbours": {"V": "8 Ir (4 at 2.68 and 4 at 2.69 Å), 2 Pt at 2.73 Å and 2 V at 2.75 Å [cuboctahedron]", "Ir1": "4 V at 2.68 Å, 4 Pt at 2.69 Å and 4 Ir at 2.75 Å [cuboctahedron]", "Ir2": "6 V (2 at 2.68 and 4 at 2.69 Å), 4 Ir (2 at 2.70 and 2 at 2.75 Å) and 2 Pt at 2.71 Å [cuboctahedron]", "Pt": "8 Ir (4 at 2.69 and 4 at 2.71 Å) and 4 V at 2.73 Å [cuboctahedron]"}, "shortest_distances_of_other_pairs_Å": {"Pt–Pt": 3.74}, "lowest_mixture_of_other_formulas": [{"formula": "VIr3", "space_group": "P6_3/mmc", "share_of_atoms": 0.667, "formation_energy_eV_per_atom": -0.554, "structure_is_from": "the Materials Project"}, {"formula": "VPt", "space_group": "Pmma", "share_of_atoms": 0.333, "formation_energy_eV_per_atom": -0.678, "structure_is_from": "the Materials Project"}], "energy_above_that_mixture_meV_per_atom": 75}, "structure": {"cell": {"a": 3.865, "b": 11.608, "c": 3.741}, "sites": [["V", "4i", 0, 0.3344, 0], ["Ir", "2c", 0.5, 0, 0.5], ["Ir", "4j", 0, 0.1688, 0.5], ["Pt", "2a", 0, 0, 0]], "relaxed_in": "r²SCAN", "before_relaxation": {"source": "a calculated one from the Alexandria database", "space_group": "Cmmm", "cell": {"a": 3.891, "b": 11.677, "c": 3.768}, "sites": [["V", "4i", 0, 0.335, 0], ["Ir", "2c", 0.5, 0, 0.5], ["Ir", "4j", 0, 0.1691, 0.5], ["Pt", "2a", 0, 0, 0]]}}, "notes_on_the_results": {"notes": ["The VIr₃ in the mixture lies 19 meV per atom below a measured form, which is in space group Pm-3m (COD 1538096)."]}, "run_times": {"relaxation_and_ground_state": ["The learned potential PET-OMat, first guess at the structure, which DFT may not use (6 atoms): 7 s on 4 vCPUs (AMD EPYC).", "r²SCAN single point, 13 runs: from 8 s (6 atoms, 378 k-points, light settings) to 79 s (12 atoms, 200 k-points, spin-polarised, light settings) on 4 vCPUs, summing to 6.8 min.", "r²SCAN single point, 5 runs (12 atoms, spin-polarised): from 14 s (200 k-points, light settings) to 20 s (540 k-points) on 16 vCPUs (AMD EPYC), summing to 85 s.", "r²SCAN relaxation, 2 runs (spin-polarised, 5 steps): 10 s (6 atoms, 480 k-points) and 19 s (12 atoms, 288 k-points) on 16 vCPUs (AMD EPYC).", "r²SCAN single point, 2 runs (spin-polarised, light settings): 1.8 min (12 atoms, 216 k-points) and 2.9 min (6 atoms, 378 k-points) on 4 vCPUs (Intel Xeon).", "r²SCAN single point with band energies (6 atoms, 1,080 k-points, bands at 375 k-points, spin-polarised): 14 s on 16 vCPUs (AMD EPYC).", "r²SCAN single point with density of states (6 atoms, 256 k-points, 2,048-point k-mesh for the density of states, spin-polarised): 9 s on 16 vCPUs (AMD EPYC).", "r²SCAN+SOC single point with density of states (6 atoms, 256 k-points, 2,048-point k-mesh for the density of states): 27 s on 16 vCPUs (AMD EPYC).", "Together these used 90 vCPU-minutes."]}}